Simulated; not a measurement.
{"material": "amorphous SiO₂/largely crystalline HfO₂ with an oxide layer of 75% Dy and 25% Cs", "family": "dipole layers between amorphous silica and largely crystalline hafnia", "design": {"dopant": "Dy", "codopant": "Cs", "share": 25}, "added_cations_1e14_per_cm2": {"Cs": 1.81, "Dy": 5.44}, "method": "Learned potentials made this structure. NEP89 quenched the two films, and PET-MAD relaxed them, and then, with every mass set to 25 u, melted the middle of the stack at 5000 K, held it at 3200 K for 4.5 ps, cooled it to 1400 K in 9 ps and then to 100 K, and relaxed it. r²SCAN in our DFT code at 500 eV (PAW, Γ point, dipole correction) then relaxed it for up to 12 steps, towards 0.12 eV/Å. Atoms tagged 0 stayed where the potentials put them, and those tagged 2 moved as one body. The undoped stacks' and crystalline oxides' values were calculated beforehand in our DFT code, with the same PAW files. A threshold shift is the vacuum step of a blank, which is the same stack with a layer of HfO₂, less this stack's. The learned potential is poor for open 4f shells, so it melted Y in place of Dy, and only the DFT relaxation tells the two apart. There Dy is trivalent, with its 4f electrons held in the core, so their levels are left out of the gap.", "check_against_measurements": "This method missed its check: for six elements, differences between mean shifts were 0.32 V off, where 0.25 was allowed and predicting no change gives 0.44. That supports a large change's direction, and not its size. The other quantities are unchecked. No measured shift was compared for Cs. Measured with Dy alone, in other stacks: about −0.25 V from a 1 nm cap, of which an unknown share reached the interface (Van Elshocht et al., Journal of Vacuum Science and Technology B 27, 209, 2009).", "limits": "There is no silicon channel, gate metal or fixed charge, and the layer was put at the interface by hand. The potentials have no explicit long-range electrostatics. PET-MAD's energies favour large dipoles more than r²SCAN's do, so it probably exaggerates differences between layers. The slab's free faces can set its gap. The melt's height is fixed by an assumed volume for each oxide, which the added thickness mostly repeats.", "note": "This is one small glass. Its step scatters from glass to glass by 0.6 to 1.2 V, depending on the layer, so only the mean of many is a prediction. A state's shares are as our DFT code divides it among the atoms, and another division would give other shares.", "caution": "Some of these results are doubtful; see the notes after them.", "zero_of_the_shifts": "The blank only adds HfO₂ to HfO₂, which should shift nothing, yet its vacuum step lies 0.26 ± 0.05 V from that of the stack with no layer, for an unknown cause. So the zero of these shifts is unsure by about that much, and those from the blank were mostly more negative than the measured ones.", "threshold_shift_of_all_cells_V": {"mean": -0.76, "standard_error": 0.079, "cells": 125, "mean_from_the_stack_with_no_layer": -0.489}, "r2SCAN": {"vacuum_step_hafnia_less_silica_eV": -0.963, "slab_gap_eV": 4.213, "highest_filled_state_shares": {"O": 0.96, "Si": 0.0, "Hf": 0.04, "Dy": 0.0, "Cs": 0.0}, "lowest_empty_state_shares": {"O": 0.43, "Si": 0.0, "Hf": 0.48, "Dy": 0.09, "Cs": 0.0}, "threshold_shift_V": -0.626, "largest_force_left_eV_per_angstrom": 0.094, "dopants": {"Cs": {"effective_coordination_number": 6.42, "oxygen_bond_angstrom": 3.133, "share_of_its_oxygens_on_Si": 0.54, "share_of_its_oxygens_on_Hf": 0.54}, "Dy": {"effective_coordination_number": 5.14, "oxygen_bond_angstrom": 2.263, "share_of_its_oxygens_on_Si": 0.24, "share_of_its_oxygens_on_Hf": 0.84}}, "Si_O_Si_bridges": 44, "oxygens_on_one_Si": 8, "O_O_bonds": 0}, "structure_from_the_learned_potentials": {"cell_angstrom": [10.5, 10.5, 30.0], "elements": "O Si O O Si O O O O O O O Si Si O O Si Si O O Si O O O O O O Si Si O Si Si O Si Si Si O Si O O O Si Si O O O O O Si Si O O Si Si O O O O O O Si O O O O Si O O O O Si O O O O Hf O O Hf O O O O O O O Hf O O O O O O Hf O O O O Hf O O O Hf Hf O O Hf Hf O O O O O O O O Hf O Hf O Hf Hf O Hf O Hf O Hf O Hf Hf O Hf O O Hf O Hf Hf O O Hf O Hf O O Dy O O Cs Dy O Dy Dy O Cs O Dy O O O Dy", "tags": "111010100010011100000100100111111011000101011111000100100001010010110010122222112211112221212122112212111122211111121222122221212111212122211211111111111111111111", "positions_angstrom": [[2.18, 5.755, 10.329], [1.911, 6.895, 11.495], [10.348, 1.837, 11.076], [10.174, 3.996, 5.443], [6.265, 0.817, 11.946], [6.128, 1.006, 5.92], [7.824, 1.343, 12.195], [4.032, 7.667, 8.544], [0.287, 7.834, 7.758], [8.171, 8.088, 8.108], [6.346, 9.671, 11.93], [9.475, 1.37, 5.834], [5.433, 10.312, 6.815], [3.129, 4.523, 9.781], [9.784, 8.231, 10.015], [9.563, 9.97, 11.727], [9.619, 8.668, 8.508], [2.504, 10.096, 7.076], [2.319, 4.42, 5.821], [2.261, 8.677, 6.274], [0.765, 8.012, 6.214], [6.75, 6.695, 10.101], [1.303, 0.606, 6.704], [10.314, 9.224, 5.603], [8.291, 7.635, 12.157], [5.412, 8.695, 6.497], [7.575, 3.194, 5.744], [9.206, 7.251, 15.362], [4.94, 8.837, 11.862], [4.641, 4.839, 10.467], [7.395, 6.739, 13.177], [8.997, 0.914, 11.11], [10.232, 4.18, 10.035], [4.936, 7.294, 7.24], [5.674, 5.968, 11.054], [0.683, 3.295, 11.014], [6.409, 2.52, 8.047], [6.594, 1.3, 9.108], [6.242, 6.45, 7.687], [2.215, 3.241, 10.313], [8.523, 5.543, 8.666], [9.63, 8.319, 11.605], [10.264, 0.127, 6.488], [8.143, 0.988, 9.697], [0.155, 6.606, 15.666], [4.076, 9.011, 13.235], [6.636, 5.5, 12.318], [6.167, 7.494, 13.854], [9.132, 2.937, 6.151], [0.816, 5.0, 6.075], [6.099, 10.469, 8.298], [2.247, 8.218, 10.642], [6.217, 2.586, 6.422], [9.75, 4.507, 8.54], [0.795, 3.85, 12.509], [9.269, 3.171, 7.755], [0.504, 5.069, 7.673], [4.152, 6.164, 6.363], [0.719, 6.55, 5.51], [4.355, 9.522, 10.503], [3.755, 4.588, 6.594], [9.364, 8.703, 14.664], [2.544, 9.824, 8.669], [3.454, 4.271, 8.158], [0.383, 7.331, 12.101], [7.463, 6.754, 8.68], [2.622, 6.47, 12.887], [5.271, 1.161, 13.153], [3.888, 0.28, 6.674], [4.923, 3.544, 6.095], [3.315, 8.745, 9.558], [9.679, 10.195, 7.95], [3.975, 0.487, 20.922], [2.783, 2.519, 22.537], [0.058, 2.511, 22.732], [4.188, 7.76, 23.027], [2.816, 0.762, 24.488], [8.067, 0.763, 24.489], [10.422, 6.083, 20.38], [9.09, 2.25, 18.62], [0.051, 6.007, 22.736], [8.061, 4.262, 24.503], [9.977, 6.364, 18.508], [6.673, 9.112, 18.874], [4.119, 8.602, 15.848], [3.06, 2.692, 18.791], [9.434, 4.258, 23.028], [2.811, 4.259, 24.498], [0.377, 0.756, 24.547], [2.798, 5.912, 15.455], [2.775, 6.005, 22.54], [9.166, 1.488, 15.504], [8.025, 6.005, 22.542], [8.348, 7.799, 18.788], [8.034, 2.521, 22.542], [0.058, 9.506, 22.728], [6.948, 4.007, 19.302], [4.115, 7.812, 20.884], [1.525, 2.51, 24.12], [8.064, 7.758, 24.493], [6.732, 6.587, 18.701], [5.623, 7.765, 24.557], [4.734, 10.364, 14.705], [6.777, 5.076, 17.397], [9.512, 4.264, 20.893], [9.18, 7.646, 20.687], [4.187, 4.262, 23.027], [6.776, 2.513, 24.124], [5.304, 9.51, 22.736], [5.254, 3.852, 17.384], [6.427, 1.686, 20.315], [3.717, 9.487, 18.764], [8.263, 7.527, 16.675], [1.53, 4.879, 19.839], [4.816, 7.243, 11.552], [0.373, 7.759, 24.552], [4.296, 7.049, 14.695], [5.627, 0.762, 24.55], [9.439, 7.756, 23.024], [5.62, 4.262, 24.556], [5.536, 0.017, 19.694], [4.193, 0.763, 23.024], [2.812, 7.758, 24.495], [6.771, 6.011, 24.128], [5.308, 2.514, 22.735], [5.095, 3.04, 19.135], [5.301, 6.013, 22.741], [10.139, 0.54, 19.073], [2.782, 9.509, 22.539], [3.183, 6.066, 20.328], [9.831, 2.808, 16.726], [5.094, 1.19, 18.217], [1.524, 9.506, 24.12], [5.527, 6.29, 16.175], [8.034, 9.509, 22.54], [8.15, 2.761, 20.368], [0.37, 4.257, 24.554], [9.444, 0.758, 23.022], [6.774, 9.51, 24.122], [9.326, 1.03, 20.849], [9.282, 9.551, 18.146], [1.52, 6.006, 24.124], [1.543, 7.498, 20.413], [2.633, 9.289, 20.483], [1.454, 0.37, 19.932], [0.698, 1.318, 17.524], [1.956, 2.782, 20.52], [4.06, 4.221, 20.758], [3.398, 6.411, 18.408], [6.764, 3.245, 14.387], [2.911, 0.883, 17.614], [6.384, 10.405, 15.663], [8.389, 10.028, 16.032], [1.136, 5.299, 14.124], [5.792, 1.487, 10.514], [1.068, 0.666, 13.709], [8.37, 4.188, 16.66], [5.018, 7.807, 17.784], [8.456, 6.179, 14.298], [3.366, 0.904, 15.556], [0.821, 3.977, 16.087], [1.501, 5.72, 17.268]]}, "structure_after_r2SCAN": {"cell_angstrom": [10.5, 10.5, 30.0], "elements": "O Si O O Si O O O O O O O Si Si O O Si Si O O Si O O O O O O Si Si O Si Si O Si Si Si O Si O O O Si Si O O O O O Si Si O O Si Si O O O O O O Si O O O O Si O O O O Si O O O O Hf O O Hf O O O O O O O Hf O O O O O O Hf O O O O Hf O O O Hf Hf O O Hf Hf O O O O O O O O Hf O Hf O Hf Hf O Hf O Hf O Hf O Hf Hf O Hf O O Hf O Hf Hf O O Hf O Hf O O Dy O O Cs Dy O Dy Dy O Cs O Dy O O O Dy", "tags": "111010100010011100000100100111111011000101011111000100100001010010110010122222112211112221212122112212111122211111121222122221212111212122211211111111111111111111", "positions_angstrom": [[2.184, 5.817, 10.292], [1.911, 6.966, 11.439], [10.379, 1.904, 11.092], [10.174, 3.996, 5.443], [6.34, 0.898, 11.951], [6.128, 1.006, 5.92], [7.891, 1.41, 12.181], [4.032, 7.667, 8.544], [0.287, 7.834, 7.758], [8.171, 8.088, 8.108], [6.378, 9.763, 11.878], [9.475, 1.37, 5.834], [5.433, 10.312, 6.815], [3.125, 4.559, 9.777], [9.816, 8.222, 10.002], [9.612, 10.025, 11.66], [9.619, 8.668, 8.508], [2.504, 10.096, 7.076], [2.319, 4.42, 5.821], [2.261, 8.677, 6.274], [0.765, 8.012, 6.214], [6.759, 6.698, 10.104], [1.303, 0.606, 6.704], [10.314, 9.224, 5.603], [8.272, 7.732, 12.095], [5.412, 8.695, 6.497], [7.575, 3.194, 5.744], [9.071, 7.707, 15.309], [4.982, 8.904, 11.835], [4.625, 4.874, 10.485], [7.288, 6.961, 13.134], [9.033, 0.976, 11.078], [10.227, 4.221, 10.038], [4.936, 7.294, 7.24], [5.641, 6.028, 11.05], [0.681, 3.374, 11.042], [6.409, 2.52, 8.047], [6.594, 1.3, 9.108], [6.242, 6.45, 7.687], [2.211, 3.303, 10.345], [8.523, 5.543, 8.666], [9.635, 8.38, 11.574], [10.264, 0.127, 6.488], [8.158, 1.017, 9.676], [0.075, 7.151, 15.53], [3.963, 9.202, 13.082], [6.571, 5.637, 12.368], [5.994, 7.789, 13.598], [9.132, 2.937, 6.151], [0.816, 5.0, 6.075], [6.099, 10.469, 8.298], [2.234, 8.292, 10.617], [6.217, 2.586, 6.422], [9.75, 4.507, 8.54], [0.754, 4.006, 12.512], [9.269, 3.171, 7.755], [0.504, 5.069, 7.673], [4.152, 6.164, 6.363], [0.719, 6.55, 5.51], [4.408, 9.566, 10.447], [3.755, 4.588, 6.594], [9.085, 9.178, 14.633], [2.544, 9.824, 8.669], [3.454, 4.271, 8.158], [0.375, 7.371, 12.104], [7.463, 6.754, 8.68], [2.634, 6.586, 12.835], [5.395, 1.242, 13.202], [3.888, 0.28, 6.674], [4.923, 3.544, 6.095], [3.347, 8.772, 9.554], [9.679, 10.195, 7.95], [3.928, 1.18, 20.709], [2.728, 3.236, 22.336], [0.002, 3.228, 22.531], [4.132, 8.478, 22.826], [2.76, 1.479, 24.287], [8.012, 1.48, 24.288], [10.405, 6.776, 20.221], [8.96, 2.847, 18.436], [-0.004, 6.724, 22.536], [8.006, 4.979, 24.302], [9.862, 6.974, 18.38], [6.657, 9.831, 18.611], [3.6, 8.879, 15.6], [2.914, 3.343, 18.69], [9.379, 4.975, 22.827], [2.756, 4.976, 24.297], [0.321, 1.473, 24.346], [2.663, 6.113, 15.342], [2.719, 6.722, 22.339], [8.699, 1.882, 15.487], [7.969, 6.722, 22.341], [8.226, 8.392, 18.706], [7.979, 3.238, 22.341], [0.003, 10.223, 22.528], [6.852, 4.669, 19.189], [4.068, 8.537, 20.685], [1.47, 3.227, 23.919], [8.009, 8.476, 24.292], [6.532, 7.285, 18.598], [5.567, 8.482, 24.356], [4.464, 10.552, 14.621], [6.623, 5.754, 17.302], [9.518, 4.918, 20.692], [9.135, 8.327, 20.544], [4.132, 4.979, 22.826], [6.721, 3.23, 23.924], [5.248, 10.227, 22.535], [5.045, 4.591, 17.364], [6.395, 2.303, 20.129], [3.665, 10.179, 18.546], [8.116, 7.932, 16.628], [1.491, 5.584, 19.618], [4.758, 7.321, 11.438], [0.317, 8.476, 24.351], [4.051, 7.322, 14.525], [5.572, 1.479, 24.349], [9.384, 8.474, 22.824], [5.565, 4.979, 24.355], [5.461, 0.682, 19.45], [4.138, 1.481, 22.823], [2.757, 8.475, 24.294], [6.716, 6.728, 23.927], [5.253, 3.231, 22.534], [4.973, 3.707, 19.071], [5.245, 6.73, 22.54], [10.046, 1.139, 18.846], [2.726, 10.226, 22.338], [3.158, 6.796, 20.081], [9.494, 3.315, 16.52], [4.991, 1.908, 18.023], [1.469, 10.223, 23.919], [5.394, 6.844, 15.998], [7.978, 10.226, 22.339], [8.091, 3.425, 20.192], [0.315, 4.974, 24.353], [9.389, 1.475, 22.821], [6.719, 10.227, 23.921], [9.357, 1.751, 20.66], [9.211, 10.087, 17.987], [1.465, 6.723, 23.923], [1.498, 8.203, 20.231], [2.584, 9.986, 20.288], [1.392, 1.019, 19.655], [0.528, 1.886, 17.267], [1.741, 3.495, 20.376], [3.999, 4.947, 20.58], [3.283, 7.152, 18.179], [5.867, 3.627, 14.605], [2.768, 1.546, 17.494], [5.894, 10.206, 15.892], [8.021, 10.417, 16.042], [0.938, 5.609, 14.043], [5.823, 1.55, 10.523], [0.713, 0.862, 13.922], [8.06, 4.68, 16.482], [4.954, 8.563, 17.432], [8.311, 6.563, 14.343], [3.268, 1.321, 15.408], [0.524, 4.484, 15.96], [1.394, 6.226, 17.141]]}, "notes_on_the_results": {"known_limit": "Where our DFT code holds a lanthanide's 4f shell in the core, it uses pslibrary's PAW files with an added f projector. That projector was set by agreement with VASP, so a repeat in VASP isn't wholly independent. "}, "run_times": ["melt and quench of 2 cells with the learned potential PET-MAD, 64 runs (162 atoms): 1,912 to 5,877 s each on 4 vCPUs (AMD EPYC, Intel Xeon).", "r²SCAN relaxation in our DFT code, 126 runs (162 atoms): 134 to 1,678 s each on 16 vCPUs (AMD EPYC, Intel Xeon).", "HSE06 single point in our DFT code, 4 runs (162 atoms): 499 to 772 s each on 16 vCPUs (AMD EPYC)."]}